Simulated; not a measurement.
{"subject": "A step of wet etching: the Ge–H bond of Ge(GeH₃)₃–H, attacked in water by H₂O₂ with F⁻, as an oxidant, with 3 further water molecules", "context": "The cluster is a free molecule that stands for one site of germanium, with no lattice to hold it. The etchant is met in buffered HF with H₂O₂. Clusters and etchants are crossed systematically, so this needn't be a workable etch, and one step's rate isn't a film's etch rate.", "cluster_smiles": "[GeH3][Ge:1]([GeH3])([GeH3])[H:2]", "etchant_smiles": "[OH:3][OH:4].[F-]", "numbered_atoms": "1 is the centre, 2 leaves it, and 3 or an atom like it attacks, and parts from 4. Protons on N, O, S and halogens are free to move, so the names are of the starting forms.", "total_charge": -1, "method": {"search": "A learned potential (OrbMol-v2), with a correction for the solvent that we fitted to DFT, searched at random for the complexes, intermediates and saddles, with protons passing directly or by way of the other molecules. It kept only paths on which the named etchant breaks the named bond, though a water may bind the centre too, and which leave the cluster's other bonds whole. So an attack by another of the molecules, on another bond or on a capping group may be faster. Most of that search ran on a quicker network that we taught to copy the potential, which then refined the lowest. All structures are closed shells, so no path by way of radicals, or of the solid's own electrons and holes, was searched.", "structures_and_vibrations": "B3LYP-D4 in PySCF, in a C-PCM continuum of water with SMD's radii (but at least 2 Å for metals), then converged the lowest candidates, followed each saddle downhill to both its ends by relaxations in short steps, and gave the vibrations, by differences of its forces. Its basis is def2-SVP on H to F, and def2-TZVP on heavier atoms without the main groups' f functions, with diffuse functions on N, chalcogens and halogens. Every structure, vibration and energy here is from DFT or beyond. ", "energies": "Final energies are single points by PySCF, in the def2-TZVPD basis with density fitting, in SMD's continuum of water at 25 °C, with SMD18's radii for Br and I and at least 2 Å for each metal. Elements past Kr have def2's scalar-relativistic core potentials, and there is no other relativity, no spin–orbit coupling and no counterpoise correction. The second continuum is C-PCM, with 1.2 times the van der Waals radii (1.32 Å for H, and at least 2.4 Å for metals) and no surface tensions. The values in a vacuum are on the same structures. There most ions with two or more negative charges don't bind their last electrons, which only the basis holds in. CCSD(T) is a composite estimate of its basis limit in a vacuum, with ωB97M-V's solvation energy added: Hartree–Fock in quadruple zeta, MP2's correlation extrapolated from triple and quadruple zeta (both by PySCF), and Psi4's DLPNO-CCSD(T) less its local MP2 in triple zeta, with its normal cut-offs, but for a tight one on pairs and looser ones on triples. The bases are jun-cc-pV(n+d)Z for H, B to F and Al to Cl, cc-pwCVnZ for the d block, and aug-cc-pwCVnZ less its highest diffuse shell for the heavier p block, with core potentials from Cu on. The d block's outer cores and the heavier p block's d shells are correlated, and other cores are frozen. On 14 small reactions of ours, the local approximation was 0.014 eV (0.6% of their mean size) from canonical CCSD(T) on average, and at most 0.04 eV (3%), and bound every complex a little too weakly.", "charges_and_bond_orders": "Charges, Wiberg's bond orders (both in intrinsic atomic orbitals) and frontier levels are ωB97M-V's in SMD. Atoms are numbered by their lines in that point's own structure, and angles are in degrees.", "free_energies": "A free energy adds to each method's energy the zero-point and thermal terms of a rigid rotor and harmonic oscillator, with Grimme's free-rotor entropy for soft modes, at 1 mol/L. Each state is the lowest arrangement that was found for it, with no symmetry number or entropy of conformers, so values are for one bond. Changes of conformer and of hydrogen bonds, the moves of protons away from an intermediate's centre or within the reactants' and products' complexes, and a metal's uptake of water are all taken to be fast.", "barriers_and_rates": "The barrier is the largest rise in free energy along the path, from the separate reactants, their complex, or any intermediate that is reached before that rise's top. B3LYP-D4, with estimated thermal terms, judges which minima off the path are so reached. But where such a minimum seemed deep enough to raise the barrier, and its way in lay within about 30 kJ/mol of that top, ωB97M-V at 25 °C settles it for all methods. Every method's barrier is along the path that is lowest by ωB97M-V, which needn't be its own lowest. Rates are Eyring's, with no tunnelling or recrossing. The continuum is that of pure water at 25 °C at every temperature, which is a rough stand-in for a hot or concentrated bath, and its own entropy is counted in the energy. Bringing molecules together costs a gas's entropy here, so a barrier from the separate reactants probably grows too fast with temperature, by roughly 15 kJ/mol in 100 K, and these rates give no reliable activation energy."}, "known_errors": "These calculations missed their check against measurements, in every method. On 31 measured rates of molecules in water, ωB97M-V's barriers are 13 kJ/mol (17%) off on average, which is over a hundredfold in rate. It orders 49 of 53 clearly different pairs of molecules' rates rightly, but its differences are about as far off as the measured ones are large. Against 19 etch rates of Si, Ge and their compounds, each taken as one site's barrier, it's 27 kJ/mol (30%) off, and orders only 16 of 21 clear pairs rightly, so it doesn't predict selectivities. Its 22 activation energies are 30 kJ/mol (51%) too low on average. No molecule tested an oxidation, fluoride's attack on Si, or any bond of Si or Ge but Si–O, and nothing tested HfO₂, ZrO₂, a low-k film or any III–V compound but AlN. For bonds of Ge, ωB97M-V rightly makes SiGe slower than Si in TMAH, but with a barrier 40 kJ/mol (46%) too high. That of Ge in H₂O₂ is 57 (83%) too high, which wrongly makes it slower than Si there, though it really etches far faster. In our oxidations by peroxides, ωB97M-V is on average 14 kJ/mol (about 12% of the barrier) above CCSD(T) at 100 highest saddles whose O–O is over 1.7 Å, by up to 49, but on average level with it at 292 shorter ones. So a barrier with a long O–O is probably too high, and its choice between two mechanisms with unlike O–O lengths is unreliable. The products' complex is the lowest oxidised form that was found, which may lie further steps beyond the last saddle. In our own tests, three new searches in place of the one, with an earlier and less thorough way of following them up, moved 102 barriers by 4 kJ/mol (6%) on average, 13 of them by over 10, and by at most 26. Converging and vibrating the structures again in a triple-zeta basis on every atom moved 21 smaller cases' barriers by 1.2 kJ/mol (1.4%) on average, and by at most 4. The forces leave out the grid's response. Adding it, on a finer grid, moved 34 structures' free energies by 0.3 kJ/mol on average (0.4% of a typical barrier), and by at most 3.", "separate_reactants": {"about": "The zero of every level is the cluster alone at 1 mol/L, and the etchant together with its waters at 1 mol/L, each in the continuum. That leaves out the coming together of F⁻ and H₂O₂ from a dilute bath, whose free energy is −6 kJ/mol by ωB97M-V at 1 mol/L, from three waters round each. The etchant's waters are arranged as in a further search, for forms with fewer hydrogen bonds, whose softer vibrations lower the free energy. ", "cluster": {"centre": "Ge2", "centre's_charge": 0.02, "centre's_neighbours": [{"atoms": "Ge2–H8", "group": "H, which leaves", "length_ang": 1.548, "bond_order": 0.96, "charge": -0.07}, {"atoms": "Ge2–Ge1", "group": "GeH₃", "length_ang": 2.437, "bond_order": 0.99, "charge": 0.28, "angle_from_the_leaving_atom": 109}, {"atoms": "Ge2–Ge3", "group": "GeH₃", "length_ang": 2.438, "bond_order": 0.99, "charge": 0.28, "angle_from_the_leaving_atom": 109}, {"atoms": "Ge2–Ge4", "group": "GeH₃", "length_ang": 2.438, "bond_order": 0.99, "charge": 0.28, "angle_from_the_leaving_atom": 109}], "highest_filled_eV": -9.278, "lowest_empty_eV": 1.232}, "etchant_with_its_waters": {"molecules": "H₂O₂ + F⁻ + 3 H₂O", "highest_filled_eV": -10.671, "imaginary_modes_counted_as_real_per_cm": ["10i"]}}, "mechanism": "oxidation in one step", "lowest_path_found": [{"point": "the reactants' complex", "molecules": "Ge₄H₁₀ + H₂O₂ + F⁻ + 3 H₂O", "free_energy_at_25_C_kJ_per_mol": {"ωB97M-V": 34.4, "PBE0-D3(BJ)": 31.8, "r²SCAN-D4": 30.9, "LC-ωPBE-D3(BJ)": 34.3, "ωB97M-V in C-PCM": 47.6}, "energy_without_thermal_terms_by_ωB97M-V_kJ_per_mol": -37.9, "centre": "Ge2", "centre's_charge": 0.02, "centre's_neighbours": [{"atoms": "Ge2–H5", "group": "H, which leaves", "length_ang": 1.541, "bond_order": 0.96, "charge": -0.07}, {"atoms": "Ge2–Ge1", "group": "GeH₃", "length_ang": 2.436, "bond_order": 0.99, "charge": 0.27, "angle_from_the_leaving_atom": 108}, {"atoms": "Ge2–Ge3", "group": "GeH₃", "length_ang": 2.436, "bond_order": 0.99, "charge": 0.28, "angle_from_the_leaving_atom": 108}, {"atoms": "Ge2–Ge4", "group": "GeH₃", "length_ang": 2.435, "bond_order": 0.99, "charge": 0.28, "angle_from_the_leaving_atom": 108}], "imaginary_modes_counted_as_real_per_cm": ["3i"]}, {"point": "saddle 1", "what": "Between the two ends of its descents, Ge2–O7 forms, H5–O7 forms, Ge2–H5 breaks, O6–O7 breaks and H22 moves from O7 to F8.", "unstable_mode_per_cm": "838i", "that_mode_mostly_changes": ["H5–O7", "Ge2–H5"], "free_energy_at_25_C_kJ_per_mol": {"ωB97M-V": 173.2, "PBE0-D3(BJ)": 139.4, "r²SCAN-D4": 99.6, "LC-ωPBE-D3(BJ)": 198.8, "ωB97M-V in C-PCM": 175.9}, "energy_without_thermal_terms_by_ωB97M-V_kJ_per_mol": 108.8, "centre": "Ge2", "centre's_charge": 0.07, "centre's_neighbours": [{"atoms": "Ge2–H5", "group": "H, which leaves", "length_ang": 1.66, "bond_order": 0.63, "charge": 0.05}, {"atoms": "Ge2–Ge1", "group": "GeH₃", "length_ang": 2.442, "bond_order": 0.97, "charge": 0.3, "angle_from_the_leaving_atom": 103}, {"atoms": "Ge2–Ge3", "group": "GeH₃", "length_ang": 2.438, "bond_order": 0.98, "charge": 0.29, "angle_from_the_leaving_atom": 106}, {"atoms": "Ge2–Ge4", "group": "GeH₃", "length_ang": 2.438, "bond_order": 0.98, "charge": 0.3, "angle_from_the_leaving_atom": 107}, {"atoms": "Ge2–O7", "group": "OH(O)", "length_ang": 2.966, "bond_order": 0.12, "charge": -0.48, "hydrogen_bonds_accepted": 0, "angle_from_the_leaving_atom": 7}], "other_changing_bonds": [{"atoms": "H5–O7", "length_ang": 1.336, "bond_order": 0.3}, {"atoms": "O6–O7", "length_ang": 1.772, "bond_order": 0.65}, {"atoms": "O7–H22", "length_ang": 1.028, "bond_order": 0.66}]}, {"point": "the products' complex", "molecules": "Ge₄H₁₀O + F⁻ + 4 H₂O", "free_energy_at_25_C_kJ_per_mol": {"ωB97M-V": -313.8, "PBE0-D3(BJ)": -313.5, "r²SCAN-D4": -316.6, "LC-ωPBE-D3(BJ)": -312.6, "ωB97M-V in C-PCM": -302.6}, "energy_without_thermal_terms_by_ωB97M-V_kJ_per_mol": -396.9, "centre": "Ge2", "centre's_charge": 0.43, "centre's_neighbours": [{"atoms": "Ge2–H5", "group": "H(O), which leaves", "length_ang": 2.911, "bond_order": 0, "charge": 0.38}, {"atoms": "Ge2–Ge1", "group": "GeH₃", "length_ang": 2.445, "bond_order": 0.96, "charge": 0.27}, {"atoms": "Ge2–Ge3", "group": "GeH₃", "length_ang": 2.438, "bond_order": 0.97, "charge": 0.28}, {"atoms": "Ge2–Ge4", "group": "GeH₃", "length_ang": 2.446, "bond_order": 0.96, "charge": 0.27}, {"atoms": "Ge2–O6", "group": "OH", "length_ang": 1.853, "bond_order": 0.72, "charge": -0.82, "hydrogen_bonds_accepted": 1}], "imaginary_modes_counted_as_real_per_cm": ["6i"]}], "barrier": {"at_25_C_kJ_per_mol": {"ωB97M-V": 173.2, "PBE0-D3(BJ)": 139.4, "r²SCAN-D4": 99.6, "LC-ωPBE-D3(BJ)": 198.8, "ωB97M-V in C-PCM": 175.9}, "range_over_the_methods_kJ_per_mol": 99.2, "that_range_as_percent_of_ωB97M-V's_barrier": 57, "by_ωB97M-V_it_runs": "from the separate reactants to saddle 1", "its_parts_by_ωB97M-V_kJ_per_mol": {"energy_in_a_vacuum": 108.2, "the_continuum": 0.6, "zero_point_energy": 0.2, "thermal_enthalpy": -3.5, "minus_T_times_entropy": 67.7}, "the_same_rise_by_the_structures'_B3LYP-D4_kJ_per_mol": 127.0}, "rates": [{"celsius": 25, "barrier_by_ωB97M-V_kJ_per_mol": 173.2, "log10_of_the_rate_per_second_with_1_mol_per_L_of_etchant_with_its_parts_together": {"ωB97M-V": -17.6, "PBE0-D3(BJ)": -11.6, "r²SCAN-D4": -4.6, "LC-ωPBE-D3(BJ)": -22.0, "ωB97M-V in C-PCM": -18.0}}, {"celsius": 80, "barrier_by_ωB97M-V_kJ_per_mol": 185.4, "log10_of_the_rate_per_second_with_1_mol_per_L_of_etchant_with_its_parts_together": {"ωB97M-V": -14.5, "PBE0-D3(BJ)": -9.6, "r²SCAN-D4": -3.7, "LC-ωPBE-D3(BJ)": -18.3, "ωB97M-V in C-PCM": -14.9}}], "net_reaction": {"about": "That bond's reaction with the neutral reagent, between separate molecules in the continuum with no explicit water, each at 1 mol/L but for water, which is pure. The path's own products may differ from these, as by taking up water. Against eight measured equilibria, ωB97M-V's net reactions are 28 kJ/mol (109%) too favourable for the four in which HF replaces a borate's OH, and 6 (47%) off on average for the rest.", "smiles": "OO + [GeH3][GeH]([GeH3])[GeH3] >> O + [OH][Ge]([GeH3])([GeH3])[GeH3]", "free_energy_at_25_C_kJ_per_mol": {"ωB97M-V": -348.3, "PBE0-D3(BJ)": -343.7, "r²SCAN-D4": -345.5, "LC-ωPBE-D3(BJ)": -348.1, "CCSD(T)": -357.7, "ωB97M-V in C-PCM": -339.7}, "energy_without_thermal_terms_by_ωB97M-V_kJ_per_mol": -363.6}, "starts_in_the_search": 8398, "doubts": ["Some of these results are doubtful; see the notes after them."], "series": ["Ge–H, with H or GeH₃ on the centre, in which what changes is the number of GeH₃ groups on the centre", "Ge–H, with OH or GeH₃ on the centre, in which what changes is the number of GeH₃ groups on the centre", "Ge–H, with F or GeH₃ on the centre, in which what changes is the number of GeH₃ groups on the centre", "Ge–H, with SiH₃ or GeH₃ on the centre, in which what changes is the number of GeH₃ groups on the centre", "M–H with three M′H₃ groups, in which what changes is the elements M and M′", "Ge(GeH₃)₃–H with each etchant"], "structures_ang": {"the separate cluster": ["Ge -1.952 -0.707 1.010", "Ge -0.328 0.468 -0.377", "Ge 1.312 1.591 1.034", "Ge 0.790 -1.099 -1.873", "H -2.678 0.264 1.966", "H -1.239 -1.776 1.866", "H -3.017 -1.417 0.147", "H -1.069 1.530 -1.226", "H 0.633 2.601 1.985", "H 2.067 0.556 1.895", "H 2.350 2.356 0.183", "H 1.827 -0.380 -2.762", "H 1.528 -2.177 -1.052", "H -0.224 -1.810 -2.795"], "the reactants' complex": ["Ge -0.501 -1.408 -2.394", "Ge 0.933 -0.790 -0.524", "Ge 2.136 -2.732 0.322", "Ge 2.482 0.966 -1.193", "H 0.043 -0.247 0.610", "O 0.059 2.759 1.147", "O -1.078 3.060 1.987", "F -2.070 0.773 2.454", "O -2.916 0.348 0.049", "O -0.446 -1.073 3.338", "O -1.293 2.202 -1.125", "H -1.774 -2.128 -1.896", "H -0.941 -0.159 -3.189", "H 0.239 -2.354 -3.364", "H 1.157 -3.840 0.768", "H 3.015 -2.356 1.535", "H 3.055 -3.318 -0.770", "H 3.498 0.422 -2.222", "H 3.274 1.508 0.017", "H 1.732 2.146 -1.846", "H -0.369 2.582 0.263", "H -1.453 2.144 2.204", "H -2.664 -0.552 -0.207", "H -2.599 0.453 0.993", "H -1.057 -0.368 2.990", "H 0.131 -1.280 2.589", "H -0.705 1.756 -1.755", "H -1.888 1.486 -0.779"], "saddle 1": ["Ge -0.309 -3.912 0.754", "Ge -0.196 -1.818 -0.497", "Ge 2.048 -1.308 -1.304", "Ge -1.928 -1.633 -2.203", "H -0.534 -0.675 0.658", "O -0.818 1.901 2.367", "O -0.650 0.476 1.327", "F -0.499 1.867 -0.777", "O 1.855 2.627 2.201", "O 1.968 2.591 -0.610", "O -2.026 3.610 0.496", "H -1.709 -4.097 1.371", "H 0.741 -3.923 1.884", "H -0.026 -5.093 -0.197", "H 2.593 -2.509 -2.106", "H 2.993 -1.038 -0.115", "H 2.034 -0.069 -2.221", "H -1.784 -2.801 -3.201", "H -3.326 -1.705 -1.557", "H -1.797 -0.304 -2.973", "H -1.122 1.409 3.149", "H -0.594 1.046 0.475", "H 1.971 2.613 1.225", "H 0.914 2.364 2.330", "H 1.017 2.301 -0.725", "H 2.494 1.859 -0.966", "H -1.497 3.054 -0.128", "H -1.814 3.168 1.343"], "the products' complex": ["Ge -2.847 0.167 -0.088", "Ge -0.591 -0.061 -1.003", "Ge -0.123 1.510 -2.808", "Ge 0.017 -2.363 -1.560", "H -0.037 1.976 1.001", "O 0.577 0.489 0.327", "O -0.453 2.749 1.462", "F 0.402 -1.028 2.379", "O 3.080 -0.261 -0.469", "O 2.680 -2.147 1.683", "O -0.879 0.896 3.636", "H -3.147 1.647 0.233", "H -2.996 -0.656 1.207", "H -3.887 -0.332 -1.113", "H -1.038 1.216 -4.014", "H -0.376 2.958 -2.337", "H 1.346 1.388 -3.260", "H 1.463 -2.420 -2.096", "H -0.930 -2.906 -2.651", "H -0.086 -3.275 -0.321", "H 0.498 -0.115 1.131", "H -1.322 2.837 1.041", "H 2.188 0.084 -0.209", "H 2.909 -0.775 -1.273", "H 1.818 -1.759 1.987", "H 2.935 -1.572 0.932", "H -0.797 1.615 2.978", "H -0.404 0.137 3.206"]}, "notes_on_the_results": {"doubts": ["The structures' own method gives a barrier 46 kJ/mol lower, so ωB97M-V's own saddle may lie elsewhere."]}, "run_times": ["search by a learned potential (OrbMol-v2) plus a model of solvation (28 atoms): 928 s on 32 vCPUs (AMD EPYC).", "convergence of saddles, with the descents to their ends, by B3LYP-D4 in C-PCM water, in PySCF (28 atoms): 2,434 s on 16 vCPUs (AMD EPYC).", "relaxation of the lowest candidates by B3LYP-D4 in C-PCM water, in PySCF, 2 runs (28 atoms): 730 to 1,356 s each on 16 vCPUs (AMD EPYC, Intel Xeon).", "vibrations by B3LYP-D4 in C-PCM water, in PySCF, 3 runs (28 atoms): 912 to 2,033 s each on 32 vCPUs (AMD EPYC).", "search by a learned potential (OrbMol-v2) plus a model of solvation, 3 runs (14 to 15 atoms): 23 to 355 s each on 16 vCPUs (AMD EPYC).", "relaxation of the lowest candidates by B3LYP-D4 in C-PCM water, in PySCF, 2 runs (14 to 15 atoms): 34 to 80 s each on 8 vCPUs (AMD EPYC, Intel Xeon).", "vibrations by B3LYP-D4 in C-PCM water, in PySCF, 2 runs (14 to 15 atoms): 192 to 257 s each on 16 vCPUs (AMD EPYC).", "relaxation of the lowest candidates by B3LYP-D4 in C-PCM water, in PySCF, 3 runs (3 to 14 atoms): 17 to 152 s each on 4 vCPUs (AMD EPYC).", "vibrations by B3LYP-D4 in C-PCM water, in PySCF, 3 runs (3 to 14 atoms): 7 to 247 s each on 4 vCPUs (AMD EPYC).", "search by a learned potential (OrbMol-v2) plus a model of solvation, 2 runs (3 to 4 atoms): 10 to 60 s each on 4 vCPUs (AMD EPYC).", "def2-TZVPD single points in PySCF, in four functionals in SMD water, and in ωB97M-V also in C-PCM and a vacuum, 3 runs (28 atoms): 479 to 1,005 s each on 8 vCPUs (AMD EPYC, Intel Xeon).", "def2-TZVPD single points in PySCF, in four functionals in SMD water, and in ωB97M-V also in C-PCM and a vacuum, 5 runs (3 to 15 atoms): 18 to 275 s each on 4 vCPUs (AMD EPYC)."]}